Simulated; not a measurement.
{"formula": "Cu2MgSiS4", "space_group": "Pmn2_1", "property": "relaxed structure and ground state", "method": {"name": "rev-vdW-DF2", "program": "VASP 6.6.1", "in_general": "The crystal is relaxed with density functional theory in VASP, a plane-wave PAW code, using rev-vdW-DF2, a nonlocal van der Waals functional, with spin. DFT starts from a learned potential's guess (PET-MAD or PET-OMat) where that lies near the starting structure, and from the starting structure too where the guess goes far. A few collinear magnetic orders are tried wherever a moment survives, and the relaxation keeps the starting symmetry unless such an order lowers it. All this is at 0 K, for perfectly ordered crystals, without zero-point energy, spin–orbit coupling or a Hubbard U. VASP gives the energies, forces and stresses, and our own optimiser moves the atoms and the cell, with the stress corrected for the finite cutoff."}, "values": {"volume_Å3_per_atom": 18.81, "density_g_per_cm3": 3.4, "formation_energy_eV_per_atom": -0.765, "band_gap_eV": 1.67, "least_direct_gap_eV": 1.67, "magnetic_order": "none"}, "structure": {"cell": {"a": 7.566, "b": 6.42, "c": 6.195}, "sites": [["Cu", "4b", 0.2478, 0.1779, 0], ["Mg", "2a", 0, 0.344, 0.4884], ["Si", "2a", 0, 0.6778, 0.9908], ["S", "2a", 0, 0.3577, 0.8865], ["S", "2a", 0, 0.6952, 0.3387], ["S", "4b", 0.2293, 0.8389, 0.8684]], "relaxed_in": "rev-vdW-DF2", "starting_structure": "a measured one from the Crystallography Open Database", "before_relaxation": {"space_group": "Pmn2_1", "cell": {"a": 7.563, "b": 6.448, "c": 6.179}, "sites": [["Cu", "4b", 0.2474, 0.1775, 0], ["Mg", "2a", 0, 0.3456, 0.4927], ["Si", "2a", 0, 0.6773, 0.9934], ["S", "2a", 0, 0.3632, 0.8857], ["S", "2a", 0, 0.6917, 0.3361], ["S", "4b", 0.2286, 0.8357, 0.8725]]}}, "measured": ["Measured at an unlisted temperature: a = 7.563 Å, b = 6.448 Å and c = 6.179 Å (Liu et al., Journal of Solid State Chemistry, 2013; COD 1562593). The relaxed volume is 0.1% smaller. In the measured cell, the relaxed fractional coordinates put every atom within 0.04 Å of its measured place."], "notes_on_the_results": {"notes": ["Relaxed Cu₂MgSiS₄: space group Pmn2_1, 16 atoms in the primitive cell, 18.81 Å³ per atom, 3.40 g/cm³", "Neighbours: Cu has 4 S at 2.29 to 2.33 Å [CuS₄ tetrahedron, angles 103 to 113°]. Mg has 4 S (1 at 2.44, 1 at 2.47 and 2 at 2.48 Å) [MgS₄ tetrahedron]. Si has 4 S (1 at 2.15 and 3 at 2.16 Å) [SiS₄ tetrahedron]. S1 has 1 Si at 2.15 Å, 2 Cu at 2.31 Å and 1 Mg at 2.47 Å. S2 has 1 Si at 2.16 Å, 2 Cu at 2.30 Å and 1 Mg at 2.44 Å. S3 has 1 Si at 2.16 Å, 2 Cu at 2.29 and 2.33 Å and 1 Mg at 2.48 Å. The shortest Cu–Mg distance is 3.62 Å, Cu–Si 3.71 Å, Cu–Cu 3.75 Å and Mg–Si 3.75 Å.", "Formation energy: −0.765 eV per atom, from fcc Cu (space group Fm-3m), hcp Mg (space group P6_3/mmc), Si (space group Fd-3m) and orthorhombic S₈ (space group Fddd).", "Magnetism: no moments survive from a start with parallel spins.", "Band gap (rev-vdW-DF2): 1.67 eV, direct, at Γ."]}, "run_times": {"this_calculation": ["VASP, rev-vdW-DF2 single point, 2 runs (16 atoms): 44 s (3×3×3 k-mesh, spin-polarised, light settings) and 76 s (72 k-points) on 32 vCPUs (AMD EPYC).", "The learned potential PET-OMat, finite-difference Hessian to precondition DFT's relaxation (16 atoms): 12 s on 4 vCPUs (AMD EPYC).", "VASP, rev-vdW-DF2 relaxation (16 atoms, 3×3×3 k-mesh, 3 steps): 1.7 min on 32 vCPUs (AMD EPYC).", "VASP, rev-vdW-DF2 single point with band energies (16 atoms, 36 k-points, bands at 76 k-points): 2.1 min on 32 vCPUs (AMD EPYC).", "Together these used 3.1 vCPU-hours."]}}